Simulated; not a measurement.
{"formula": "UFeGe", "space_group": "P2_1/m", "property": "electric field gradients and quadrupole couplings", "method": {"name": "r²SCAN", "program": "dft", "known_error": "In our tests on 74 crystals, none a known magnet or with a U, 83 quadrupole couplings lay typically 10% from the measured ones, but small ones can be far off, and in four salts with nearly degenerate d orbitals Fe's Mössbauer splittings were mostly 1.6 to 3 times too large."}, "notes": ["The gradients are for atoms at rest. Vzz is the tensor's principal value of largest size. A coupling is the size of eQVzz/h, for the isotope's tabulated quadrupole moment Q (Stone, IAEA, INDC(NDS)-0833, 2021). A site's number counts its element's sites in the structure's order.", "Spin–orbit coupling is left out, which can move the gradients at and beside U. In our tests it moved some heavy elements' by next to nothing, and Bi's in Bi₂Se₃ by over half.", "The gradients are those of the magnetic state, whose order, uneven filling of the orbitals or slight distortion can give a site a gradient or an asymmetry that the structure's symmetry forbids. Where it makes a site's atoms differ, the largest is given. An NQR line leaves out the hyperfine field of that order, which would split it.", "The remaining notes are on the crystal's structure and ground state.", "A partly filled 5f shell has several states in r²SCAN, and a calculation can end in one that is up to 0.1 eV per atom above the lowest, with another gap and another ranking of the magnetic orders. In our tests, r²SCAN's volumes for metals with moments on uranium ran from 4% too small to 7% too large.", "DFT can miss strong correlation in the 5f bands of uranium, so the real states at the Fermi level may be quite different.", "r²SCAN can give a metal moments that are too large, or that the real one lacks, and can choose the wrong order."], "caution": "Some of these results are doubtful; see the notes after them.", "values": {"sites": {"U1": {"Vzz_1e21_V_per_m2": null}, "U2": {"Vzz_1e21_V_per_m2": null}, "Fe1": {"Vzz_1e21_V_per_m2": -4.1, "asymmetry": 0.95}, "Fe2": {"Vzz_1e21_V_per_m2": 10.6, "asymmetry": 0.16}, "Ge1": {"Vzz_1e21_V_per_m2": -3.57, "asymmetry": 0.13, "Vzz_axis": "at 23° to its shortest bond (to Fe)", "isotope": "73Ge", "quadrupole_coupling_size_MHz": 16.9, "highest_NQR_line_MHz": 2.82}, "Ge2": {"Vzz_1e21_V_per_m2": 5.03, "asymmetry": 0.67, "Vzz_axis": "at 72° to its shortest bond (to Fe)", "isotope": "73Ge", "quadrupole_coupling_size_MHz": 23.8, "highest_NQR_line_MHz": 3.82}}}, "structure": {"cell": {"a": 6.89, "b": 4.445, "c": 7.06, "beta": 93.71}, "sites": [["U", "2e", 0.1893, 0.25, 0.4816], ["U", "2e", 0.2787, 0.25, 0.9664], ["Fe", "2e", 0.5408, 0.25, 0.6505], ["Fe", "2e", 0.9713, 0.25, 0.2654], ["Ge", "2e", 0.5994, 0.25, 0.2938], ["Ge", "2e", 0.8781, 0.25, 0.8045]], "relaxed_in": "r²SCAN", "starting_structure": "a calculated one from the Materials Project"}, "ground_state": {"method": "r²SCAN", "program": "dft", "energy_above_hull_meV_per_atom": 0, "magnetic_order": "antiferromagnetic", "kind_of_order_is_decided_in_this_method": false}, "notes_on_the_results": {"notes": ["In 10²¹ V/m², Vzz comes out as +86.8 (asymmetry 0.14) at U1 and −14.7 (asymmetry 0.69) at U2. That isn't given as a value, since the f shell may be partly filled, and this calculation can't be relied on for which of its orbitals are filled.", "By Löwdin's projections, Ge1's p orbital along the axis of Vzz holds 1.01 electrons, and the two across it 1.00 each on average; Ge2's p orbital along the axis of Vzz holds 0.93 electrons, and the two across it 0.99 each on average. These counts move charge from anions to cations, so they compare only between sites with like neighbours, and to about 0.03 electron. In our tests an imbalance of under 0.2 electron followed the gradient poorly.", "At Fe1 and Fe2, a coarser mesh of k-points may change the gradient by up to a quarter, or by 0.04 × 10²¹ V/m² where it is small.", "Where the asymmetry is near 1, Vzz's sign and axis say little.", "The remaining notes are on the crystal's structure and ground state.", "The ground state's moments on uranium are the spins alone, without the orbital moments that spin–orbit coupling brings. The real moments on uranium, and their order, may be quite different, and in many such metals they vanish.", "The magnetic order is undecided, since the lowest states are too close to rank with confidence.", "In its magnetic order, a distortion strains the crystal by up to 1.3% and shifts atoms by up to 0.05 Å, which is averaged out in the structure that is given."]}, "run_times": {"this_property": ["r²SCAN single point with electric field gradients (24 atoms, 480 k-points, spin-polarised): 6.7 min on 32 vCPUs (AMD EPYC).", "r²SCAN single point with electric field gradients (24 atoms, 216 k-points, spin-polarised): 9.7 min on 16 vCPUs (AMD EPYC).", "r²SCAN single point (24 atoms, 216 k-points, spin-polarised): 14 min on 16 vCPUs (AMD EPYC).", "Together these used 9.8 vCPU-hours."]}}